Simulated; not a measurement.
{"formula": "SrGeN2", "space_group": "I-42d", "property": "Bader charges", "method": {"name": "r²SCAN, with Bader's analysis of the density", "program": "our DFT code", "known_error": "In our tests on over 100 crystals, our DFT code's and VASP's mean charges of an element differed by 0.01 e in the median, and by about 0.3 e at most, in perchlorates, where our DFT code's match a calculation with all the electrons."}, "notes": ["A Bader charge is not an oxidation state: in a salt it's usually smaller, and in an alloy it also counts how the atoms share the space.", "Our own script averages the atoms' charges, and gives any maximum of the density on a bond between two like atoms of a non-metal or metalloid to those atoms.", "The remaining notes are on the crystal's structure and ground state.", "The gap in r²SCAN is typically 20 to 30% too narrow, by our tests."], "structure": {"cell": {"a": 5.646, "c": 7.19}, "sites": [["Sr", "4a", 0, 0, 0], ["Ge", "4b", 0, 0, 0.5], ["N", "8d", 0.3499, 0.25, 0.125]], "relaxed_in": "r²SCAN", "starting_structure": "a calculated one from the Open Quantum Materials Database"}, "values": {"mean_charges_e": {"Sr": 1.5, "Ge": 1.98, "N": -1.74}, "mean_basin_volumes_Å3": {"Sr": 16.7, "Ge": 9.3, "N": 15.6}}, "ground_state": {"method": "r²SCAN", "program": "our DFT code", "energy_above_hull_meV_per_atom": 23, "magnetic_order": "none"}, "notes_on_the_results": {"notes": ["The remaining notes are on the crystal's structure and ground state.", "The crystal lies 23 meV per atom above another structure of this formula, one from Alexandria in space group C2/c."]}, "run_times": {"this_property": ["Our DFT code, r²SCAN single point with Bader charges (8 atoms, 7×7×7 k-mesh): 11 s on 4 vCPUs (AMD EPYC)."]}}